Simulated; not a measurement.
{"formula": "Tl4Mg3Cl10", "space_group": "I4/mmm", "property": "electric field gradients and quadrupole couplings", "method": {"name": "r²SCAN+rVV10", "program": "dft", "known_error": "In our tests on 74 crystals, 83 quadrupole couplings of various elements lay typically 10% from the measured ones, and within 25% four times in five, though small ones can be far off."}, "notes": ["The gradients are for atoms at rest. Vzz is the tensor's principal value of largest size. A coupling is the size of eQVzz/h, for the isotope's tabulated quadrupole moment Q (Stone, IAEA, INDC(NDS)-0833, 2021). A site's number counts its element's sites in the structure's order.", "Spin–orbit coupling is left out, which can move the gradients at and beside Tl. In our tests it moved some heavy elements' by next to nothing, and Bi's in Bi₂Se₃ by over half.", "We haven't compared a gradient at Tl1 and Tl2 with measurement, so the known error doesn't cover it.", "The remaining notes are on the crystal's structure and ground state.", "Without spin–orbit coupling, the gap in r²SCAN+rVV10 of a halide of Tl or Pb is typically about 10% too narrow.", "With spin–orbit coupling a gap in r²SCAN+rVV10 is usually too narrow, so it needn't be nearer the real one than the gap without."], "structure": {"cell": {"a": 4.93, "c": 35.468}, "sites": [["Tl", "4e", 0, 0, 0.2987], ["Tl", "4e", 0, 0, 0.4316], ["Mg", "2a", 0, 0, 0], ["Mg", "4e", 0, 0, 0.141], ["Cl", "4c", 0, 0.5, 0], ["Cl", "4e", 0, 0, 0.0698], ["Cl", "4e", 0, 0, 0.21], ["Cl", "8g", 0, 0.5, 0.138]], "relaxed_in": "r²SCAN+rVV10", "starting_structure": "a calculated one from the Alexandria database"}, "values": {"sites": {"Tl1": {"Vzz_1e21_V_per_m2": -3.85, "asymmetry": 0.0}, "Tl2": {"Vzz_1e21_V_per_m2": 0.39, "asymmetry": 0.0}, "Mg1": {"Vzz_1e21_V_per_m2": -0.033, "asymmetry": 0.0, "isotope": "25Mg", "quadrupole_coupling_size_MHz": 0.16, "highest_NQR_line_MHz": 0.048}, "Mg2": {"Vzz_1e21_V_per_m2": -0.24, "asymmetry": 0.0, "isotope": "25Mg", "quadrupole_coupling_size_MHz": 1.15, "highest_NQR_line_MHz": 0.345}, "Cl1": {"Vzz_1e21_V_per_m2": 6.78, "asymmetry": 0.05, "Vzz_axis": "at right angles to c (towards a neighbouring Mg)", "isotope": "35Cl", "quadrupole_coupling_size_MHz": 13.4, "highest_NQR_line_MHz": 6.7}, "Cl2": {"Vzz_1e21_V_per_m2": 6.91, "asymmetry": 0.0, "Vzz_axis": "along c (towards a neighbouring Mg)", "isotope": "35Cl", "quadrupole_coupling_size_MHz": 13.7, "highest_NQR_line_MHz": 6.83}, "Cl3": {"Vzz_1e21_V_per_m2": 4.08, "asymmetry": 0.0, "Vzz_axis": "along c (towards a neighbouring Mg)", "isotope": "35Cl", "quadrupole_coupling_size_MHz": 8.07, "highest_NQR_line_MHz": 4.03}, "Cl4": {"Vzz_1e21_V_per_m2": 6.51, "asymmetry": 0.12, "Vzz_axis": "at right angles to c (towards a neighbouring Mg)", "isotope": "35Cl", "quadrupole_coupling_size_MHz": 12.9, "highest_NQR_line_MHz": 6.44}}}, "ground_state": {"method": "r²SCAN+rVV10", "program": "dft", "energy_above_hull_meV_per_atom": 14, "magnetic_order": "none"}, "notes_on_the_results": {"notes": ["By Löwdin's projections, Cl1's p orbital along the axis of Vzz holds 1.87 electrons, and the two across it 1.90 each on average; Cl2's p orbital along the axis of Vzz holds 1.87 electrons, and the two across it 1.90 each on average; Cl4's p orbital along the axis of Vzz holds 1.87 electrons, and the two across it 1.89 each on average. These counts move charge from anions to cations, so they compare only between sites with like neighbours, and to about 0.03 electron. In our tests an imbalance of under 0.2 electron followed the gradient poorly."]}, "run_times": {"this_property": ["r²SCAN+rVV10 single point with electric field gradients (17 atoms, 128 k-points): 35 s on 4 vCPUs (Intel Xeon).", "r²SCAN+rVV10 single point (17 atoms, 128 k-points): 51 s on 4 vCPUs (Intel Xeon).", "Together these used 5.7 vCPU-minutes."]}}